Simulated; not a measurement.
{"formula": "CoAuTe4", "space_group": "C2/m", "property": "Mössbauer parameters", "of": {"nucleus": "197Au"}, "method": {"name": "r²SCAN+rVV10", "program": "dft", "known_error": "Those of linear gold(I) were 11 to 38% too small, and those of square-planar gold(III) up to 1.9 mm/s off, most of all where the measured one is near zero."}, "notes": ["Spin–orbit coupling is left out, which can move the gradients at and beside Au and Te. In our tests it moved some heavy elements' by next to nothing, and Bi's in Bi₂Se₃ by over half."], "caution": "The crystal's structure or ground state is in some doubt; see the notes after the results.", "structure": {"cell": {"a": 12.561, "b": 3.923, "c": 7.122, "beta": 123.36}, "sites": [["Co", "2a", 0, 0, 0], ["Au", "2d", 0, 0.5, 0.5], ["Te", "4i", 0.1431, 0, 0.8523], ["Te", "4i", 0.3815, 0, 0.7221]], "relaxed_in": "r²SCAN+rVV10", "starting_structure": "a calculated one from the Alexandria database"}, "values": {"sites": {"Au": {"isomer_shift_mm_per_s": null, "quadrupole_splitting_mm_per_s": -2.33, "Vzz_1e21_V_per_m2": -21.9, "asymmetry": 0.12, "Vzz_axis": "towards a neighbouring Te"}}}, "ground_state": {"method": "r²SCAN+rVV10", "program": "dft", "energy_above_hull_meV_per_atom": 22, "magnetic_order": "none"}, "notes_on_the_results": {"notes": ["The parameters are for atoms at rest. Velocities are for the γ ray of 77.3 keV. The splitting has the sign of eQVzz, for the ground level's tabulated quadrupole moment Q of +547 mb (Stone, IAEA, INDC(NDS)-0833, 2021).", "At Au the isomer shift comes out as +2.22 mm/s.", "By Löwdin's projections in the DFT code, Au's d orbitals hold 9.61 electrons, and dxy + dx²−y² − (dxz + dyz)/2 − dz² is +0.10, with z along the axis of Vzz. These counts move charge from anions to cations, so they compare only between sites with like neighbours, and to about 0.03 electron. A positive imbalance makes Vzz more positive, but uneven p orbitals, which aren't counted, often outweigh it.", "The isomer shift is against a source in Pt, from the density at the nucleus by a straight line that is fitted to the measured shifts of 12 sites. It misses those by nearly a fifth of their range, so the shift isn't given as a value.", "The remaining notes are on the crystal's structure and ground state.", "Another structure of this formula, one built by analogy with a form of CoAuSe₄, in space group P2/m, lies 16 meV per atom below the crystal."]}, "run_times": {"this_property": ["r²SCAN+rVV10 single point with electric field gradients (6 atoms, 2,904 k-points): 32 s on 16 vCPUs (Intel Xeon).", "r²SCAN+rVV10 single point with electric field gradients on a coarser k-mesh as a check (6 atoms, 1,296 k-points): 2.1 min on 4 vCPUs (Intel Xeon).", "r²SCAN+rVV10 single point (6 atoms, 640 k-points): 13 s on 16 vCPUs (AMD EPYC).", "Together these used 20 vCPU-minutes."]}}